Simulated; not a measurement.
{"formula": "Rb6CrF12", "space_group": "P-1", "property": "magnetic ground state among collinear orders", "method": {"name": "r²SCAN", "program": "dft", "known_error": "On insulators without a U in our tests, it told rightly whether a magnet has a net moment or is an antiferromagnet in 124 of 135, missed measured ordered moments by 0.4 μB on average, and gave an order to 9 of 22 that really have none. Its competing phases and elements may have used any of our builds. Put on one zero, their energies agreed within 0.13 meV per atom in nine of ten, but about one magnetic run in fifty ended in another state."}, "notes": ["The moments are spins alone, and a site's is that within a sphere whose radius is about 0.4 of its atom's shortest bond.", "A label such as F1 counts that element's sites, in the structure's order."], "caution": "Some of these results are doubtful; see the notes after them.", "structure": {"cell": {"a": 7.305, "b": 7.458, "c": 7.618, "alpha": 93.12, "beta": 107.08, "gamma": 98.99}, "sites": [["Rb", "2i", 0.1685, 0.6363, 0.2608], ["Rb", "2i", 0.2297, 0.1981, 0.521], ["Rb", "2i", 0.4629, 0.7355, 0.8825], ["Cr", "1a", 0, 0, 0], ["F", "2i", 0.0252, 0.0632, 0.773], ["F", "2i", 0.0916, 0.5897, 0.5979], ["F", "2i", 0.1082, 0.2332, 0.1014], ["F", "2i", 0.2391, 0.939, 0.0582], ["F", "2i", 0.4301, 0.8988, 0.5464], ["F", "2i", 0.4963, 0.5968, 0.2084]], "relaxed_in": "r²SCAN", "starting_structure": "a calculated one from the Alexandria database"}, "values": {"magnetic_order": "ferrimagnetic", "kind_of_order_is_decided_in_this_method": false, "net_moment_μB_per_formula_unit": 0.0, "site_moments_μB": {"Cr": 1.6, "F1": 0.04, "F2": -0.48, "F5": -0.48}, "list_of_orders": [{"order": "parallel spins on Cr with F2 and F5 opposed", "energy_meV_per_magnetic_atom": 0}, {"order": "spins opposed in all of the Cr–Cr pairs at 7.30 Å, none at 7.46 Å and none at 7.62 Å", "energy_meV_per_magnetic_atom": 0.1}, {"order": "parallel spins on Cr with F2 opposed, with other directions of the spins on F (a net 2.0 μB per formula unit)", "energy_meV_per_magnetic_atom": 0.1}, {"order": "spins opposed in all of the Cr–Cr pairs at 7.30 Å, all at 7.46 Å and all at 7.62 Å", "energy_meV_per_magnetic_atom": 0.2}]}, "ground_state": {"method": "r²SCAN", "program": "dft", "energy_above_hull_meV_per_atom": 42}, "notes_on_the_results": {"notes": ["By their coarse meshes of k-points, the list's energies can be several meV off.", "The lowest orders that were compared lie within 1 meV per magnetic atom of each other, so in this method the crystal would order only below about 10 K, if at all, unless other pairs of spins couple more strongly.", "The crystal's relaxation began in space group R-3 with 19 atoms in the primitive cell, and didn't keep that symmetry.", "The magnetic order is undecided, since the lowest states are too close to rank with confidence. One of them has opposed spins and no net moment, and the values are for another.", "This is the lowest state found from 42 collinear starts. The list's distances and energies, per Cr, are from rougher runs with fewer k-points, on one structure close to the final one. With the two compared states relaxed and with the full k-points, the best other state whose large spins aren't parallel lies 0.1 meV per Cr higher. Spins are opposed in all of the contacts between its F₂ radicals and their nearest Cr atoms, at 4.47 to 4.60 Å. In the list, each spin on F was started as it lies to its nearest metal spin in this state, unless it has other directions. The list leaves out further states.", "Without a U, the gap in r²SCAN of a compound with moments on an open d shell can be several times too narrow."]}}